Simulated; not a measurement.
{"formula": "K3AgS2", "space_group": "R-3c", "property": "effective masses", "method": {"name": "r²SCAN+rVV10 without spin–orbit coupling or phonons, as the bare bands' conductivity masses, averaged over each edge's carriers at 300 K", "program": "The DFT code and BoltzTraP2 26.3.1", "known_error": "We have no test on bands as narrow as its holes', whose masses depend strongly on the functional, and whose real carriers often hop as small polarons, while in our tests the electrons' masses of 12 semiconductors were 8% off HSE06's."}, "notes": ["A carrier's mass is the harmonic mean over directions.", "The distance to the next band is the least at one k-point, among the states within 0.1 eV of the edge.", "Coordinates of k are in the reciprocal axes of the conventional cell.", "The remaining notes are on the crystal's structure and ground state.", "r²SCAN+rVV10 puts Cu's and Ag's filled d levels too high, so such a compound's gap is typically 0.6 to 1.1 eV too narrow, and can close."], "structure": {"cell": {"a": 8.486, "c": 17.916}, "sites": [["K", "18e", 0.2776, 0, 0.25], ["Ag", "6b", 0, 0, 0], ["S", "12c", 0, 0, 0.1304]], "relaxed_in": "r²SCAN+rVV10", "starting_structure": "a calculated one, made by putting other elements into a structure from the Materials Project or the Crystallography Open Database and relaxing it with the learned potential PET-OMat"}, "values": {"electron_mass_mₑ": 0.45, "electron_masses_by_direction_mₑ": {"in the ab plane": 0.65, "along c": 0.28}, "electron_density_of_states_mass_mₑ": 0.49, "effective_density_of_conduction_states_at_300_K_per_cm3": 8.5e+18, "conduction_bottom_at": "Γ", "distance_to_the_next_conduction_band_eV": 1.0, "hole_mass_mₑ": 8.2, "hole_masses_by_direction_mₑ": {"in the ab plane": 19, "along c": 3.8}, "hole_density_of_states_mass_mₑ": 15, "effective_density_of_valence_states_at_300_K_per_cm3": 1.4e+21, "valence_top_at": "zone-boundary point k = (0, 0.5, 1)", "distance_to_the_next_valence_band_eV": 0.0}, "ground_state": {"method": "r²SCAN+rVV10", "program": "dft", "energy_above_hull_meV_per_atom": 0, "magnetic_order": "none"}, "run_times": {"this_property": ["r²SCAN+rVV10 single point with band energies, 2 runs (12 atoms, 3×3×3 k-mesh): 13 s (bands at 27 k-points) and 17 s (bands at 26 k-points) on 4 vCPUs (Intel Xeon).", "r²SCAN+rVV10 single point with band energies, 4 runs (12 atoms, 3×3×3 k-mesh): from 11 s (bands at 169 k-points) to 23 s (bands at 320 k-points) on 16 vCPUs, summing to 64 s.", "BoltzTraP2, band interpolation and Boltzmann transport (12 atoms, 5 bands, 330 irreducible k-points): 20 s on 4 vCPUs (AMD EPYC).", "Together these used 20 vCPU-minutes."]}}